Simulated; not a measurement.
{"title": "Al in place of Si, by its depth in Si(001)-2×1, with its top layer of Sb", "sort": "surface segregation", "process": "epitaxy on Si from the vapour, or its doping, pretreatment or contamination", "equation": "Al (deep) + Si (shallow) → Al (shallow) + Si (deep)", "surface": "Si(001)-2×1, with its top layer of Sb: rows of dimers, eight to a cell. It is clean.", "series": [{"series": "surface segregation, as the dopant changes (crystal: Si; face: (001)-2×1; cover: none; top layers: with its top layer of Sb; where the dopant replaces only Si, whose outermost layer is the buried second one)", "what_changes": "the dopant", "here": "Al"}, {"series": "surface segregation, as the top layers change (dopant: Al; crystal: Si; face: (001)-2×1; cover: none)", "what_changes": "the top layers", "here": "with its top layer of Sb, where the dopant replaces only Si, whose outermost layer is the buried second one"}], "method": {"slab": "The slab has 14 atomic layers, and was built at the bulk's r²SCAN+rVV10 lattice constants. Its lowest two layers are held, as is the underside's ending of H. The top's reconstruction and cover were chosen, and weren't tested against others. The dopant was relaxed from the lattice's sites. No other form, such as an interstitial, was searched for. For this record DFT relaxed all but the 64 held atoms of the slab's 256 (AlSi₂₀₇Sb₁₆H₃₂), in a periodic cell of 15.37 by 15.37 Å at 90° (2.36 nm²) that is 32.5 Å high.", "dft": "Plane-wave PAW DFT in our DFT code, with a cutoff of 510 eV (around which the plane waves fade out), the single k-point (0.25, 0.25), Gaussian smearing of 0.02 eV and a dipole correction. Structures were converged on r²SCAN+rVV10's own forces, to 0.03 eV/Å unless a doubt says otherwise, by our optimiser, in which a learned potential only chooses the next point. Each energy is then a single point with a search for lower electronic states, magnetic ones included. The values in HSE06-D3(BJ), rev-vdW-DF2 and RPBE are such single points on r²SCAN+rVV10's structures, and not those methods' own minima or saddles. RPBE has no dispersion term, so can put a state that dispersion binds, as it does a large adsorbed molecule, far too high.", "search": "Each slab was relaxed by DFT from the built lattice, with no search for rebuilt forms, so a lower form may exist.", "warnings": "The optimiser's points go through the program's interface for dynamics, which can warn of a trajectory's energy whenever the search jumps to an unrelated structure. A real change of electronic state at a given structure shows against its single point, and is then listed as a doubt."}, "known_errors": ["This sort of step missed our check against measurements. Against 6 measured segregation enthalpies on Si(001) and Ge(001), r²SCAN+rVV10 was off by 0.29 eV on average (53% of their mean size), and too low in 4. On the same structures the error was 0.30 eV (53%) in HSE06-D3(BJ), 0.26 eV (47%) in rev-vdW-DF2, 0.28 eV (51%) in RPBE. Of 9 differences over 0.3 eV between those cases, r²SCAN+rVV10 had the right sign in 8, and was off by 0.39 eV (72%) on average. The references are all one laboratory's, from growth that may not have reached equilibrium, and no compound was checked.", "On our structures, mostly of non-metals, VASP's single points repeated 133 of r²SCAN+rVV10's barriers to 0.008 eV on average (1% of their mean size), and 159 reaction energies to 0.012 eV (1%). A finer k-mesh moved such values by under 0.01 eV on average (under 1%), and by 0.17 eV at most.", "Segregation energies can depend more on the k-mesh than that average, where the dopant gives a carrier. A dopant can also give its carrier to the surface's own states, and its energy then needn't have levelled off by the deep reference's layer.", "Energies are electronic ones, extrapolated to no smearing, with no zero-point, thermal or entropy terms and no spin–orbit coupling. They hold for this slab and coverage, and the slab's size wasn't varied for this case."], "doubts": ["Some of these results are doubtful; see the notes after them."], "values": [{"quantity": "segregation energy to the second atomic layer", "definition": "The neutral slab's energy with the Al atom there, less that with it in the ninth atomic layer, so it's negative where the shallower site is favoured. There is one Al atom to 236 Å² of the face, so neither state is the dilute bulk's.", "eV": {"r²SCAN+rVV10": -0.48, "HSE06-D3(BJ)": -0.55, "rev-vdW-DF2": -0.46, "RPBE": -0.54}, "agreement": "The slab's 3 methods with dispersion agree on the sign, and span 0.09 eV, or 19% of r²SCAN+rVV10's value. RPBE, without dispersion, has the same sign as r²SCAN+rVV10."}, {"quantity": "segregation energy to the third atomic layer (between the dimer rows)", "definition": "As for the value before, at this site.", "eV": {"r²SCAN+rVV10": -0.33, "HSE06-D3(BJ)": -0.33, "rev-vdW-DF2": -0.32, "RPBE": -0.36}, "agreement": "The slab's 3 methods with dispersion agree on the sign, and span 0.01 eV, or 3% of r²SCAN+rVV10's value. RPBE, without dispersion, has the same sign as r²SCAN+rVV10."}, {"quantity": "segregation energy to the third atomic layer (under a dimer row)", "definition": "As for the value before, at this site.", "eV": {"r²SCAN+rVV10": 0.07, "HSE06-D3(BJ)": 0.0, "rev-vdW-DF2": 0.1, "RPBE": 0.09}, "agreement": "The slab's 3 methods with dispersion span 0.10 eV. RPBE, without dispersion, has the same sign as r²SCAN+rVV10."}, {"quantity": "segregation energy to the fourth atomic layer (between the dimer rows)", "definition": "As for the value before, at this site.", "eV": {"r²SCAN+rVV10": -0.19, "HSE06-D3(BJ)": -0.18, "rev-vdW-DF2": -0.19, "RPBE": -0.23}, "agreement": "The slab's 3 methods with dispersion agree on the sign, and span 0.01 eV, or 5% of r²SCAN+rVV10's value. RPBE, without dispersion, has the same sign as r²SCAN+rVV10."}, {"quantity": "segregation energy to the fourth atomic layer (under a dimer row)", "definition": "As for the value before, at this site.", "eV": {"r²SCAN+rVV10": 0.11, "HSE06-D3(BJ)": 0.07, "rev-vdW-DF2": 0.12, "RPBE": 0.12}, "agreement": "The slab's 3 methods with dispersion agree on the sign, and span 0.05 eV, or 45% of r²SCAN+rVV10's value. RPBE, without dispersion, has the same sign as r²SCAN+rVV10."}, {"quantity": "segregation energy to the sixth atomic layer", "definition": "As for the value before, at this site.", "eV": {"r²SCAN+rVV10": -0.02, "HSE06-D3(BJ)": -0.03, "rev-vdW-DF2": -0.01, "RPBE": -0.02}, "agreement": "The slab's 3 methods with dispersion agree on the sign, and span 0.02 eV."}], "notes": ["HSE06-D3(BJ)'s values are less sure, since the program warned of the state “Al in the second atomic layer”, the state “Al in the third atomic layer (between the dimer rows)”, the state “Al in the fourth atomic layer (between the dimer rows)”, the state “Al in the fourth atomic layer (under a dimer row)”, the state “Al in the sixth atomic layer” and the state “Al in the ninth atomic layer” (gap may close).", "rev-vdW-DF2's values are less sure, since the program warned of the state “Al in the third atomic layer (under a dimer row)” (unconfirmed state).", "RPBE's values are less sure, since the program warned of the state “Al in the third atomic layer (under a dimer row)” (unconfirmed state)."], "states": {"about": "All of these are r²SCAN+rVV10's, unless a key names another method. An atom's number is its place in the cell, and a bonded neighbour is any atom within about 1.3 times the sum of the covalent radii, which at a saddle can be a mere contact. Bader's charges are left out where their basins were doubtful, and on a slab with covalent bonds between like atoms, where their signs can mislead. Löwdin's are on another scale, and are too positive by the electrons that their orbitals miss, as their mean shows. Atoms' moments are Hirshfeld's. A slab's gap and edges are those of the whole thin slab at its k-points, surface states and underside included, so they aren't the material's own. Those points omit Γ, so they can overstate even the slab's gap, and serve only to compare states. The dipole is the whole cell's, and is positive where its positive end is on top.", "each": [{"state": "Al in the second atomic layer", "formula": "AlSi₂₀₇Sb₁₆H₃₂", "forms_relaxed_by_dft": 4, "bonded_neighbours_Å": {"Al23": "Si39 2.41, Si38 2.44, Sb11 2.72, Sb7 2.72"}, "loewdin_charges_e": {"Al23": 0.05, "mean of all atoms": 0.04}, "moments_muB": {"cell": 1.0, "Sb7": 0.18, "Sb11": 0.18}, "gap_eV": {"r²SCAN+rVV10": 0.17, "HSE06-D3(BJ)": 0.43}, "band_edges_from_the_vacuum_eV": {"r²SCAN+rVV10": {"highest_filled": -5.28, "lowest_empty": -5.11}, "HSE06-D3(BJ)": {"highest_filled": -5.47, "lowest_empty": -5.03}}, "dipole_e_Å": -0.19, "positions_Å": "Sb7 8.27 3.76 25.13; Sb11 8.27 7.77 25.13; Al23 7.77 5.76 23.36; Si38 5.71 5.77 22.06; Si39 9.61 5.76 21.80"}, {"state": "Al in the third atomic layer (between the dimer rows)", "formula": "AlSi₂₀₇Sb₁₆H₃₂", "forms_relaxed_by_dft": 2, "bonded_neighbours_Å": {"Al38": "Si22 2.43, Si23 2.43, Si58 2.48, Si54 2.48"}, "loewdin_charges_e": {"Al38": 0.06, "mean of all atoms": 0.04}, "moments_muB": {"cell": 0.99}, "gap_eV": {"r²SCAN+rVV10": 0.08, "HSE06-D3(BJ)": 0.22}, "band_edges_from_the_vacuum_eV": {"HSE06-D3(BJ)": {"highest_filled": -5.54, "lowest_empty": -5.32}}, "dipole_e_Å": -0.33, "positions_Å": "Si22 3.65 5.77 23.36; Si23 7.88 5.76 23.36; Al38 5.77 5.77 22.16; Si54 5.77 3.83 20.61; Si58 5.77 7.70 20.61"}, {"state": "Al in the third atomic layer (under a dimer row)", "formula": "AlSi₂₀₇Sb₁₆H₃₂", "forms_relaxed_by_dft": 2, "bonded_neighbours_Å": {"Al39": "Si59 2.41, Si55 2.42, Si24 2.42, Si23 2.43"}, "loewdin_charges_e": {"Al39": 0.06, "mean of all atoms": 0.04}, "moments_muB": {"cell": 1.0}, "gap_eV": {"r²SCAN+rVV10": 0.17, "HSE06-D3(BJ)": 0.38}, "band_edges_from_the_vacuum_eV": {"r²SCAN+rVV10": {"highest_filled": -5.24, "lowest_empty": -5.08}, "HSE06-D3(BJ)": {"highest_filled": -5.42, "lowest_empty": -5.04}}, "dipole_e_Å": -0.2, "positions_Å": "Si23 7.68 5.76 23.32; Si24 11.54 5.76 23.33; Al39 9.62 5.77 21.85; Si55 9.61 3.78 20.47; Si59 9.61 7.75 20.47"}, {"state": "Al in the fourth atomic layer (between the dimer rows)", "formula": "AlSi₂₀₇Sb₁₆H₃₂", "forms_relaxed_by_dft": 2, "bonded_neighbours_Å": {"Al58": "Si74 2.43, Si75 2.43, Si42 2.47, Si38 2.47"}, "loewdin_charges_e": {"Al58": 0.07, "mean of all atoms": 0.04}, "moments_muB": {"cell": 0.96}, "gap_eV": {"r²SCAN+rVV10": 0.06, "HSE06-D3(BJ)": 0.18}, "band_edges_from_the_vacuum_eV": {"HSE06-D3(BJ)": {"highest_filled": -5.45, "lowest_empty": -5.27}}, "dipole_e_Å": -0.24, "positions_Å": "Si38 5.77 5.71 22.14; Si42 5.76 9.67 22.14; Al58 5.77 7.69 20.67; Si74 3.85 7.69 19.18; Si75 7.68 7.68 19.18"}, {"state": "Al in the fourth atomic layer (under a dimer row)", "formula": "AlSi₂₀₇Sb₁₆H₃₂", "forms_relaxed_by_dft": 2, "bonded_neighbours_Å": {"Al59": "Si43 2.40, Si76 2.41, Si39 2.41, Si75 2.42"}, "loewdin_charges_e": {"Al59": 0.05, "mean of all atoms": 0.04}, "moments_muB": {"cell": 1.0}, "gap_eV": {"r²SCAN+rVV10": 0.09, "HSE06-D3(BJ)": 0.24}, "band_edges_from_the_vacuum_eV": {"HSE06-D3(BJ)": {"highest_filled": -5.46, "lowest_empty": -5.22}}, "dipole_e_Å": -0.29, "positions_Å": "Si39 9.60 5.69 21.81; Si43 9.60 9.69 21.81; Al59 9.61 7.69 20.47; Si75 7.57 7.68 19.18; Si76 11.65 7.69 19.18"}, {"state": "Al in the sixth atomic layer", "formula": "AlSi₂₀₇Sb₁₆H₃₂", "forms_relaxed_by_dft": 2, "bonded_neighbours_Å": {"Al87": "Si71 2.41, Si103 2.42, Si75 2.42, Si102 2.44"}, "loewdin_charges_e": {"Al87": 0.05, "mean of all atoms": 0.04}, "moments_muB": {"cell": 0.95}, "gap_eV": {"r²SCAN+rVV10": 0.06, "HSE06-D3(BJ)": 0.18}, "band_edges_from_the_vacuum_eV": {"HSE06-D3(BJ)": {"highest_filled": -5.47, "lowest_empty": -5.3}}, "dipole_e_Å": -0.27, "positions_Å": "Si71 7.61 3.78 19.23; Si75 7.60 7.75 19.23; Al87 7.66 5.76 17.85; Si102 5.69 5.77 16.42; Si103 9.65 5.76 16.47"}, {"state": "Al in the ninth atomic layer", "formula": "AlSi₂₀₇Sb₁₆H₃₂", "forms_relaxed_by_dft": 2, "bonded_neighbours_Å": {"Al139": "Si123 2.41, Si151 2.42, Si122 2.42, Si155 2.42"}, "loewdin_charges_e": {"Al139": 0.05, "mean of all atoms": 0.04}, "moments_muB": {"cell": 0.72}, "gap_eV": {"r²SCAN+rVV10": 0.03, "HSE06-D3(BJ)": 0.14}, "band_edges_from_the_vacuum_eV": {"HSE06-D3(BJ)": {"highest_filled": -5.42, "lowest_empty": -5.28}}, "dipole_e_Å": -0.12, "positions_Å": "Si122 5.71 7.70 15.13; Si123 9.67 7.69 15.19; Al139 7.71 7.69 13.78; Si151 7.69 5.72 12.37; Si155 7.69 9.66 12.37"}]}, "notes_on_the_results": {"doubts": ["As DFT relaxed the state “Al in the third atomic layer (under a dimer row)”, Sb8–Al39 and Sb11–Al39 parted."]}, "run_times": ["a run of our DFT code that needed more memory, 16 runs (256 atoms): 363 to 1,500 s each on 16 vCPUs (AMD EPYC, Intel Xeon).", "r²SCAN+rVV10 relaxation in our DFT code, with the learned potential PET-MAD choosing the steps, 16 runs (256 atoms): 495 to 2,128 s each on 32 vCPUs (AMD EPYC, Intel Xeon).", "r²SCAN+rVV10 single point in our DFT code, with a search for lower electronic states, 16 runs (256 atoms): 358 to 1,877 s each on 16 vCPUs (AMD EPYC, Intel Xeon).", "rev-vdW-DF2 single point in our DFT code, with a search for lower electronic states, 7 runs (256 atoms): 405 to 1,113 s each on 16 vCPUs (AMD EPYC, Intel Xeon, Intel Xeon 6975P-C).", "RPBE single point in our DFT code, with a search for lower electronic states, 7 runs (256 atoms): 333 to 1,593 s each on 16 vCPUs (AMD EPYC, Intel Xeon).", "HSE06-D3(BJ) single point in our DFT code, with a search for lower electronic states, 7 runs (256 atoms): 39 to 56 s each on one H100."]}